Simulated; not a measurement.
{"formula": "TaCu2", "space_group": "P6/mmm", "property": "relaxed structure and formation energy", "method": {"name": "r²SCAN", "program": "dft", "known_error": "On alloys and other crystals with few anions or none in our tests, it missed measured formation enthalpies by 0.05 eV per atom and volumes by 1.5% on average. Its competing phases and elements may have used any of our builds. Put on one zero, their energies agreed within 0.13 meV per atom in nine of ten, but about one magnetic run in fifty ended in another state."}, "notes": ["A learned potential took the relaxation's first steps, and DFT finished it. No distortion of lower symmetry was looked for, except any that an order of spins or orbitals brings, so the crystal may be unstable against one.", "The values with spin–orbit coupling rest on a further run, with no atom moved. All the others leave it out.", "The hull is built from a list of measured and predicted phases of these elements, in the same method. Most of those were relaxed by a learned potential and then loosely by DFT, which in a few left the potential's cell as it was.", "In our tests the cohesive energies of 22 transition metals missed by 0.4 eV per atom on average, and a compound carries its elements' errors in proportion.", "The states at the Fermi level are averaged over about 0.1 eV.", "The formation energy is relative to bcc Ta and fcc Cu.", "Our list of phases has no other structure of this formula, so none was compared."], "structure": {"cell": {"a": 4.237, "c": 2.601}, "sites": [["Ta", "1a", 0, 0, 0], ["Cu", "2d", "1/3", "2/3", 0.5]], "relaxed_in": "r²SCAN", "before_relaxation": {"source": "a calculated one from the Alexandria database", "space_group": "P6/mmm", "cell": {"a": 4.27, "c": 2.646}, "sites": [["Ta", "1a", 0, 0, 0], ["Cu", "2d", "1/3", "2/3", 0.5]]}}, "values": {"formation_energy_eV_per_atom": 0.027, "energy_above_hull_meV_per_atom": 30, "cohesive_energy_eV_per_atom": 5.22, "band_gap_eV": 0.0, "states_at_fermi_level_per_eV_per_atom": 0.3, "unenhanced_sommerfeld_coefficient_mJ_per_K2_per_mol_of_atoms": 0.7, "density_g_per_cm3": 12.65, "volume_Å3_per_atom": 13.48, "magnetic_order": "none", "formation_energy_with_spin_orbit_eV_per_atom": 0.033, "band_gap_with_spin_orbit_eV": 0.0, "states_at_fermi_level_with_spin_orbit_per_eV_per_atom": 0.31, "dimensions_of_bonding": 3, "is_polar": false, "nearest_neighbours_Å": {"Cu–Cu": 2.45, "Ta–Ta": 2.6}, "neighbours": {"Ta": "2 Ta at 2.60 Å and 12 Cu at 2.77 Å", "Cu": "5 Cu (3 at 2.45 and 2 at 2.60 Å) and 6 Ta at 2.77 Å"}, "lowest_mixture_of_other_formulas": [{"formula": "Cu", "share_of_atoms": 0.667}, {"formula": "Ta", "space_group": "P-42_1m", "share_of_atoms": 0.333, "formation_energy_eV_per_atom": -0.01, "lies_below_the_elements_reference": true, "structure_is_from": "the Materials Project"}], "energy_above_that_mixture_meV_per_atom": 30}, "notes_on_the_results": {"notes": ["The relaxed crystal is itself among the listed phases, one from Alexandria.", "No lower state came from starting with parallel spins."]}, "run_times": {"relaxation_and_ground_state": ["The learned potential PET-MAD, first guess at the structure, which DFT may not use (3 atoms): 15 s on 4 vCPUs (AMD EPYC).", "r²SCAN single point, 4 runs (3 atoms): from 5 s (1,134 k-points, light settings) to 9 s (1,134 k-points, spin-polarised, light settings) on 4 vCPUs, summing to 27 s.", "r²SCAN relaxation, 2 runs (3 atoms): 6 s (1,134 k-points, 7 steps) and 11 s (6,400 k-points, 6 steps) on 4 vCPUs.", "r²SCAN single point with band energies (3 atoms, 1,215 k-points, bands at 408 k-points): 8 s on 4 vCPUs (Intel Xeon 6975P-C).", "r²SCAN single point with density of states (3 atoms, 4,312 k-points): 11 s on 4 vCPUs (Intel Xeon 6975P-C).", "r²SCAN+SOC single point with density of states (3 atoms, 4,312 k-points): 35 s on 4 vCPUs (Intel Xeon Platinum 8488C).", "Together these used 7.5 vCPU-minutes."]}}